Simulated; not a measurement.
{"formula": "RbAuTe2", "space_group": "P4/mbm", "property": "band gap under pressure", "method": {"name": "r²SCAN+rVV10, from cells of slightly less and more volume with the shape and atoms relaxed, at 0 K", "program": "dft", "known_error": "In our tests of r²SCAN on nine mostly stiff crystals without moments, the gap's dE/d ln V was on average 1.0 eV from the measured one and its dE/dP 7 meV per GPa, though a soft crystal's error per GPa can be many times that."}, "notes": ["The slopes leave out spin–orbit coupling, which can change them.", "The remaining notes are on the crystal's structure and ground state.", "Without spin–orbit coupling, a narrow gap in r²SCAN+rVV10 of a compound of Sb, Te, Hg or Tl can be too wide as well as too narrow.", "With spin–orbit coupling a gap in r²SCAN+rVV10 is usually too narrow, so it needn't be nearer the real one than the gap without."], "caution": "Some of these results are doubtful; see the notes after them.", "values": {"gap_slope_with_pressure_meV_per_GPa": -83.3, "gap_slope_with_log_volume_eV": 1.62, "least_direct_gap_slope_with_log_volume_eV": 0.64, "hydrostatic_bulk_modulus_GPa": 19.5}, "structure": {"cell": {"a": 8.331, "c": 4.004}, "sites": [["Rb", "2a", 0, 0, 0], ["Au", "2d", 0, 0.5, 0], ["Te", "4h", 0.1499, 0.6499, 0.5]], "relaxed_in": "r²SCAN+rVV10", "starting_structure": "a calculated one from the Alexandria database"}, "ground_state": {"method": "r²SCAN+rVV10", "program": "dft", "energy_above_hull_meV_per_atom": 0, "band_gap_eV": 0.96, "band_gap_with_spin_orbit_eV": 0.8, "magnetic_order": "none"}, "notes_on_the_results": {"notes": ["With 2% less and more volume (steps of 0.02 in ln V), and the shape and atoms relaxed, the pressure changes by +0.41 and −0.37 GPa, which is a bulk modulus of 19.5 GPa. Each 1% of volume changes a by 0.46% and c by 0.08%.", "The r²SCAN+rVV10 gap changes by −33 meV when squeezed and by +31 meV when stretched, so dE/d ln V is 1.62 eV and dE/dP is −83.3 meV per GPa.", "The least direct gap changes by −13 meV when squeezed and by +13 meV when stretched, so its dE/d ln V is 0.64 eV and its dE/dP is −33.0 meV per GPa.", "A slope of under 1 eV in the volume is within the method's error, so even its sign is unsure."]}, "run_times": {"this_property": ["r²SCAN+rVV10 relaxation in a fixed cell, 5 runs (8 atoms, 160 k-points): from 5 s (1 step) to 17 s (4 steps) on 16 vCPUs (Intel Xeon), summing to 53 s.", "r²SCAN+rVV10 single point with band energies, 3 runs (8 atoms, 80 k-points, bands at 36 k-points): 17 s each on 4 vCPUs (Intel Xeon), summing to 51 s.", "Together these used 18 vCPU-minutes."]}}